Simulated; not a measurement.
{"formula": "InGeF3", "space_group": "P2_1/m", "property": "orbital make-up of the electronic states", "method": {"name": "r²SCAN+rVV10, with Löwdin's projections of the states", "program": "our DFT code", "known_error": "In our tests on 61 crystals, our DFT code and VASP agreed within 0.05 eV on a centre and 1 point on a share nine times in ten, but another choice of orbitals often changes a share by 10 to 60% of itself, and typically moves a centre by 0.1 eV, or by 0.3 for an early metal's d and 0.7 for a metal's p."}, "notes": ["Our DFT code projects the states on free atoms' orbitals, made orthogonal by Löwdin's method, and our own script averages over energy, so counts and shares are approximate.", "A shell's centre is the mean energy of the middle 80% of its filled states, over all its element's atoms, and its marks are the means around their 10% and 90% points. Its count includes its share of the bonds, so a formally empty shell has one too.", "What a shell has below the lowest energy that is counted, as in the 2s bands of N, O and F, is left out, so its count can be short.", "Energies are from the valence-band top, and states are counted down to −12 eV, or −17 for In 5s and Ge 4s. A shell may have gaps between its marks, so its centre is a mean and needn't be a level. Weight in a distant band can pull a mark far out, and the centre too.", "The shares of the highest filled and the lowest empty state are means over any states that are degenerate with them. Those within 0.3 eV can differ, since a flatter band nearby can outweigh that state.", "The rest of the states lies in shells that aren't named, such as most elements' outer s, or in no orbital, as between the atoms.", "These states are calculated without spin–orbit coupling, which would split In 5p.", "The remaining notes are on the crystal's structure and ground state.", "The gap of a halide in r²SCAN+rVV10 is typically 25 to 35% too narrow, by our tests."], "caution": "The crystal's structure or ground state is in some doubt; see the notes after the results.", "values": {"filled_shells": {"In 5s": {"electrons_per_atom": 1.8, "centre_eV": -1.32, "lower_mark_eV": -5.7, "upper_mark_eV": -0.2}, "In 5p": {"electrons_per_atom": 0.5, "centre_eV": -3.79, "lower_mark_eV": -6.0, "upper_mark_eV": -0.6}, "Ge 4s": {"electrons_per_atom": 1.5, "centre_eV": -4.93, "lower_mark_eV": -8.7, "upper_mark_eV": -0.8}, "Ge 4p": {"electrons_per_atom": 1.1, "centre_eV": -3.89, "lower_mark_eV": -6.1, "upper_mark_eV": -0.9}, "F 2p": {"electrons_per_atom": 5.6, "centre_eV": -4.79, "lower_mark_eV": -6.8, "upper_mark_eV": -3.2}}, "shares_within_0.3_eV_of_the_valence_band_top_percent": {"In 5s": 60, "F 2p": 21, "Ge 4s": 10, "In 5p": 4, "Ge 4p": 4, "the rest": 1}, "shares_within_0.3_eV_of_the_conduction_band_bottom_percent": {"Ge 4p": 62, "In 5p": 15, "F 2p": 12, "Ge 4s": 1, "In 5s": 1, "the rest": 10}, "shares_of_the_highest_filled_state_percent": {"In 5s": 57, "F 2p": 24, "Ge 4s": 13, "Ge 4p": 3, "In 5p": 2, "the rest": 1}, "shares_of_the_lowest_empty_state_percent": {"Ge 4p": 60, "In 5p": 16, "F 2p": 13, "the rest": 10}}, "structure": {"cell": {"a": 4.661, "b": 5.807, "c": 7.015, "beta": 107.32}, "sites": [["In", "2e", 0.1203, 0.25, 0.3048], ["Ge", "2e", 0.4603, 0.25, 0.8346], ["F", "2e", 0.8069, 0.25, 0.7633], ["F", "4f", 0.2984, 0.0286, 0.6392]], "relaxed_in": "r²SCAN+rVV10", "starting_structure": "a calculated one from the Alexandria database"}, "ground_state": {"method": "r²SCAN+rVV10", "program": "our DFT code", "energy_above_hull_meV_per_atom": 207, "magnetic_order": "none"}, "notes_on_the_results": {"notes": ["The remaining notes are on the crystal's structure and ground state.", "The crystal's relaxation moved far from the starting structure."]}, "run_times": {"this_property": ["Our DFT code, r²SCAN+rVV10 single point with density of states (10 atoms, 120 k-points, 1,170-point k-mesh for the density of states): 22 s on 16 vCPUs (AMD EPYC)."]}}